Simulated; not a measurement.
{"formula": "Ti4NiPd", "space_group": "P4/mmm", "property": "optical response and colour of a metal", "method": {"name": "r²SCAN", "program": "dft", "known_error": "In our tests on 21 metals, its reflectance near 633 nm missed the measured one by 4 percentage points in the median, but by 19 to 28 in copper, TiN and AuAl₂, and in an earlier test by 38 in VN."}, "notes": ["The spectrum is that of independent particles, without local fields or spin–orbit coupling. The free electrons' damping isn't calculated, but taken as 0.1 eV. The transitions between bands are smeared by 0.1 eV, and their lifetimes, which would smooth peaks and dips, are left out.", "A reflectance is a flat surface's at normal incidence, and the colour is that of its mirror reflection in daylight. They and ε are means over polarisations. The film is free-standing and has that mean ε, and the sunlight is AM1.5G. The sphere is far smaller than the wavelength, and a value for a range is a mean over photon energy.", "The lowest plasmon is taken as the first energy at which ε₁ rises through zero with an ε₂ under 2, or under 5 if that zero is sharp. The strongest peak of energy loss can lie far higher. Over 8 eV ε₁ often grazes zero, so the plasmon can be many eV wide, and another zero could have counted. Its energy hasn't been tested against measurement."], "structure": {"cell": {"a": 3.038, "c": 9.875}, "sites": [["Ti", "2g", 0, 0, 0.3293], ["Ti", "2h", 0.5, 0.5, 0.151], ["Ni", "1a", 0, 0, 0], ["Pd", "1d", 0.5, 0.5, 0.5]], "relaxed_in": "r²SCAN", "starting_structure": "a calculated one from the Open Quantum Materials Database"}, "values": {"unscreened_plasma_energy_of_free_electrons_eV": 4.09, "least_unscreened_plasma_energy_over_polarisations_eV": 3.2, "polarisation_of_plasmon_and_onset": "across c", "lowest_plasmon_eV": 11.5, "interband_onset_eV": null, "reflectance_percent": {"450 nm": 53, "550 nm": 59, "633 nm": 60, "650 nm": 61}, "permittivity_at_633_nm": {"ε1": -4.7, "ε2": 25}, "interband_ε2": {"0.5 eV": 59, "0.75 eV": 43, "1 eV": 39, "1.25 eV": 40, "1.5 eV": 36, "2 eV": 24, "3 eV": 13, "5 eV": 10}, "plasmonic_quality_−ε1/ε2_at_633_nm": 0.19, "colour_CIELAB": {"L*": 82, "a*": -2, "b*": 5, "C*": 5}, "sunlight_absorbed_by_an_opaque_piece_percent": 39, "daylight_through_a_10_nm_film_percent": 19, "width_of_hyperbolic_range_eV": 0.0, "absorption_of_a_small_sphere_in_water_um2_per_um3": {"400 to 700 nm": 15, "700 to 1350 nm": 3.9}, "mean_interband_ε2_from_800_to_2500_nm": 41}, "ground_state": {"method": "r²SCAN", "program": "dft", "energy_above_hull_meV_per_atom": 2, "magnetic_order": "none"}, "notes_on_the_results": {"notes": ["The DFT code found the electrons' ground state again for the spectrum, with its own PAW datasets, at the structure that an earlier build had relaxed. The spectrum's ε₁ includes, at each photon energy, the part from the empty bands above those that are summed, and from the atoms' cores where their datasets allow that.", "The free electrons' plasma energy is 4.09 eV (4.5 across c and 3.2 along c). The plasmon is given for light polarised across c, where the crystal conducts best. That polarisation's ε₁ first rises through zero at 0.75 eV, but with an ε₂ of 44 that is too damped to count as a plasmon. The lowest zero that is sharp, or has little loss, is the plasmon at 11.50 eV.", "For light polarised across c, the ε₂ of the transitions between bands is already over 1 at 0.3 eV, the lowest energy that is looked at, so no onset is given. A clear window, in which it stays under 1 just above the plasmon, is looked for only where the plasmon lies under 5 eV.", "At 633 nm, by axis, ε is −7.5 + 27i across c and 1.1 + 21i along c. Depending on the polarisation, it reflects 64% across c and 53% along c, a contrast of 11 points.", "The absorption of a small sphere of it in water has no strong, clear peak between 0.5 and 5 eV, but rises to 49 μm² per μm³ by 5 eV. The sphere's plasmon needs ε₁ near −3.5 and a small ε₂.", "From 0.75 eV to 1.28 eV, ε₁ is negative for one polarisation and positive for another, and that is the widest of several such stretches. But to count as hyperbolic it has to be larger in size than ε₂ in both, and no such range is 0.05 eV wide. Within that stretch it comes nearest at 0.97 eV, where ε is 12 + 43i across c and −10 + 35i along c.", "ε₁ only grazes zero at the plasmon of 11.50 eV, so a small change in ε₁ would remove that crossing. At energies just above the plasmon it stays under 0.02, and it turns negative again at 11.61 eV. Its widest positive stretch after that is from 14.64 eV to the spectrum's end, at 24.00 eV."]}, "run_times": {"this_property": ["r²SCAN single point with independent-particle optics (6 atoms, 588 k-points, 61 empty bands, k·p interpolation between 147 of the k-points): 26 s on 16 vCPUs (Intel Xeon)."]}}